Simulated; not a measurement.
{"material": "amorphous Ge₂₆As₁₇Ga₅Se₅₂", "family": "infrared chalcogenide glasses", "design": {"base": "Se", "second": "As", "second_percent": 17, "third": "Ga", "third_percent": 5, "fourth": "Ge", "fourth_percent": 26}, "nominal_atomic_percent": {"As": 17.0, "Ga": 5.0, "Ge": 26.0, "Se": 52.0}, "method": "One cell of this glass, which learned potentials quenched from the melt and DFT then relaxed. One cell's values scatter about the glass's. The melts were cooled under a load, which was chosen to bring six trial glasses near their measured densities. So fast a quench leaves more disorder than a real glass has, and the composition may really crystallise or unmix. VASP then calculated the cells in r²SCAN+rVV10 at one k-point, without spin. A cell counts as relaxed if no force is over 0.15 eV/Å. A learned potential proposes how the ions follow a strain or a field, and directions in which it slides are pinned. That can leave one cell's modulus a fifth too high. The moduli are Voigt's averages, an upper bound. Neighbours are counted within 0.4 Å of the sum of their covalent radii but not across four-membered rings, and their means are over the atoms. The mean bond length averages each kind of bond's median. The formation energy is from the elements' crystals and molecules, whose runs had their own cutoff and k-meshes, with no correction. The electrons' responses are plain r²SCAN's. The spectrum is of independent electrons on a finer mesh, with the empty bands raised by HSE06's shift. Tauc's line is fitted where α is 100,000 to 400,000 per cm. The index is at 1550 nm, from that spectrum alone. The index leaves out the defects' absorption, below the Tauc gap or under 0.25 eV in r²SCAN. A nearly gapless cell's index can be a fifth from the others'.", "check_against_measurements": {"summary": "Against measurements on chalcogenide films and glasses, this method's mean error, and its root-mean-square error in a change, were: density 3% low and 4% (32 cases, and 1 with no value); Young's modulus 14% low and 20% (32 cases); index 7% high and 11% (18 cases); dielectric constant κ 4% high and 24% (8 cases, and 2 with no value); Tauc gap 22% low and 29% (27 cases). Over amorphous materials of all sorts, they were 1% high and 2% for 50 bond lengths, and 1% high and 13% for 53 coordination numbers. Between like materials the Tauc gap did no better than predicting no change. There were too few cases to judge dielectric constant κ. No formation energy or thermal conductivity was compared.", "properties": {"density": {"bar": "met", "least_change_taken_as_resolved": "10%"}, "Young's modulus": {"bar": "missed, with an error in a change of 20%, against a bar of 13% and 44% for predicting no change", "least_change_taken_as_resolved": "22%"}, "refractive index": {"bar": "missed, with an error in a change of 11%, against a bar of 3.5% and 22% for predicting no change", "least_change_taken_as_resolved": "13%"}, "mean bond length": {"bar": "missed, with an error in a change of 2.7% among films, against a bar of 2% and 22% for predicting no change", "least_change_taken_as_resolved": "4%"}, "mean coordination number": {"bar": "missed, with an error in a change of 13% (15% among films), against a bar of 10% and 69% for predicting no change", "least_change_taken_as_resolved": "17%"}}, "failed": {"Tauc gap, between like materials": "an error in a change of 29%, against a bar of 9% and 24% for predicting no change"}}, "atoms_in_the_cell": {"As": 17, "Ga": 5, "Ge": 26, "Se": 52}, "density_g_per_cm3": 4.446, "youngs_modulus_gpa": 21.731, "mean_coordination": 2.84, "mean_bond_length_angstrom": 2.42, "formation_energy_ev_per_atom": -0.17, "bulk_modulus_gpa": 16.611, "shear_modulus_gpa": 8.476, "failures": [], "structure_from_the_learned_potential": {"cubic_cell_side_angstrom": 14.05, "positions_angstrom": {"As": [[12.322, 5.334, 9.548], [9.04, 10.945, 0.086], [12.269, 9.149, 10.915], [3.14, 7.298, 0.137], [0.523, 2.039, 3.228], [12.369, 6.843, 7.576], [11.452, 2.976, 13.436], [4.801, 13.766, 7.618], [0.239, 7.403, 3.413], [10.887, 0.557, 13.511], [11.19, 3.112, 9.555], [6.008, 12.123, 9.392], [9.74, 3.088, 11.604], [1.456, 6.219, 11.242], [0.695, 10.988, 2.014], [11.222, 8.752, 8.735], [7.41, 12.693, 0.948]], "Ga": [[2.341, 1.628, 10.385], [0.599, 11.234, 12.797], [4.419, 2.691, 4.017], [7.77, 12.557, 6.156], [9.518, 7.407, 0.308]], "Ge": [[10.213, 3.585, 1.481], [2.842, 13.696, 1.9], [13.356, 0.472, 4.747], [0.513, 12.915, 9.745], [0.233, 0.329, 7.691], [2.675, 5.184, 1.31], [6.753, 10.46, 11.126], [4.744, 9.93, 5.514], [6.54, 1.505, 7.277], [3.183, 4.664, 12.197], [1.157, 6.484, 5.458], [2.034, 9.08, 2.93], [5.87, 13.04, 13.114], [10.468, 6.302, 3.08], [1.559, 4.007, 7.713], [5.524, 2.095, 1.097], [0.502, 4.436, 9.895], [5.706, 7.958, 8.343], [11.047, 11.781, 5.212], [3.783, 4.978, 7.155], [8.669, 6.286, 6.424], [9.177, 3.863, 8.314], [12.042, 6.815, 11.552], [0.581, 8.862, 10.127], [12.509, 10.446, 7.56], [8.701, 0.731, 0.576]], "Se": [[2.336, 10.084, 5.047], [4.178, 3.101, 10.746], [9.294, 1.759, 2.624], [4.164, 8.36, 2.057], [0.621, 0.551, 1.347], [9.008, 11.035, 11.748], [7.737, 8.962, 0.551], [9.949, 7.632, 4.937], [3.539, 6.403, 5.294], [2.693, 13.334, 10.586], [7.283, 2.708, 9.207], [9.852, 6.295, 12.239], [2.407, 11.669, 0.45], [5.158, 10.776, 12.859], [0.654, 7.489, 7.627], [8.105, 11.765, 8.398], [2.252, 1.726, 7.888], [12.612, 9.974, 5.244], [7.044, 8.26, 10.311], [6.349, 13.977, 10.971], [11.658, 13.362, 3.589], [4.661, 5.955, 9.11], [11.49, 7.795, 1.596], [8.377, 0.829, 5.982], [9.113, 4.006, 5.937], [0.63, 5.253, 2.453], [2.115, 9.819, 11.637], [7.284, 2.452, 13.595], [10.007, 0.679, 11.283], [5.946, 1.042, 3.135], [0.745, 12.965, 5.875], [4.061, 0.637, 13.828], [2.454, 1.52, 4.541], [13.15, 12.699, 11.583], [0.159, 2.382, 11.019], [9.051, 6.219, 8.774], [2.099, 3.427, 13.914], [6.678, 7.54, 6.179], [4.825, 4.292, 2.2], [11.259, 12.455, 7.51], [8.873, 11.144, 4.594], [11.645, 4.271, 3.296], [12.529, 1.611, 6.757], [4.91, 6.146, 13.008], [5.489, 3.523, 6.069], [4.251, 9.748, 7.965], [8.589, 5.466, 1.726], [13.818, 6.045, 12.954], [0.697, 10.812, 8.487], [5.373, 12.597, 5.645], [13.204, 10.224, 0.355], [0.175, 4.32, 5.844]]}}, "structure_relaxed_by_dft": {"cubic_cell_side_angstrom": 14.17, "positions_angstrom": {"As": [[12.488, 5.403, 9.48], [9.154, 11.088, 14.071], [12.271, 9.287, 11.042], [3.132, 7.267, 0.16], [0.588, 2.106, 3.409], [12.808, 7.035, 7.669], [11.367, 3.174, 13.473], [4.678, 13.91, 7.2], [0.301, 7.448, 3.597], [10.74, 0.776, 13.123], [10.886, 2.882, 10.069], [5.793, 12.208, 9.381], [9.59, 3.956, 11.938], [1.66, 6.351, 11.318], [0.6, 11.005, 2.086], [11.44, 8.833, 8.783], [7.466, 12.776, 0.825]], "Ga": [[2.418, 1.687, 10.508], [0.513, 11.346, 12.942], [4.471, 2.657, 4.042], [7.751, 12.574, 6.181], [9.707, 7.436, 0.384]], "Ge": [[10.26, 3.518, 1.502], [2.844, 13.742, 2.069], [13.488, 0.638, 5.021], [0.551, 13.067, 9.914], [0.296, 0.418, 7.935], [2.588, 5.17, 1.344], [6.72, 10.606, 11.087], [4.856, 9.922, 5.457], [6.438, 1.401, 7.049], [3.161, 4.631, 12.348], [1.387, 6.609, 5.592], [2.022, 9.113, 2.923], [5.809, 13.044, 13.19], [10.662, 6.24, 3.158], [1.742, 4.084, 7.801], [5.458, 2.013, 1.082], [0.586, 4.626, 9.928], [5.912, 7.974, 8.377], [11.155, 12.0, 5.417], [3.99, 4.974, 7.138], [8.879, 6.198, 6.592], [9.07, 3.653, 8.496], [12.372, 6.89, 11.456], [0.52, 8.974, 10.309], [12.664, 10.621, 7.698], [8.657, 0.719, 0.317]], "Se": [[2.442, 10.264, 4.948], [4.295, 3.07, 11.024], [9.365, 1.579, 2.42], [4.152, 8.328, 2.08], [0.584, 0.483, 1.642], [9.02, 11.264, 11.721], [7.923, 9.017, 0.3], [10.29, 7.487, 5.107], [3.746, 6.411, 5.27], [2.74, 13.488, 10.7], [7.096, 2.462, 9.106], [10.099, 6.457, 12.262], [2.304, 11.766, 0.561], [5.241, 10.756, 13.04], [0.974, 7.706, 7.714], [7.997, 11.959, 8.482], [2.376, 1.774, 8.012], [12.761, 10.217, 5.364], [7.1, 8.303, 10.423], [6.222, 14.025, 11.07], [11.688, 13.736, 3.914], [4.915, 5.916, 9.094], [11.7, 7.744, 1.67], [8.343, 0.741, 5.852], [9.305, 3.882, 6.136], [0.555, 5.34, 2.502], [2.054, 9.942, 11.847], [7.15, 2.431, 13.642], [9.488, 1.098, 11.05], [5.996, 1.01, 3.113], [0.716, 13.176, 6.073], [3.978, 0.503, 14.009], [2.54, 1.461, 4.66], [13.251, 12.876, 11.713], [0.226, 2.534, 11.017], [9.047, 6.017, 8.951], [1.965, 3.435, 14.047], [7.046, 7.673, 6.26], [4.774, 4.182, 2.146], [11.334, 12.578, 7.743], [9.079, 11.213, 4.704], [11.673, 4.107, 3.344], [12.746, 1.782, 7.062], [4.918, 6.067, 13.238], [5.685, 3.615, 5.944], [4.362, 9.677, 7.909], [8.739, 5.507, 1.761], [14.081, 6.291, 13.003], [0.723, 10.956, 8.646], [5.46, 12.492, 5.372], [13.198, 10.388, 0.384], [0.345, 4.457, 5.931]]}}, "run_times": ["melt and quench on a learned NEP in LAMMPS, and an anneal on PET-MAD-S 1.6, 6 runs (100 atoms): 889 to 1,438 s each on 4 vCPUs (AMD EPYC).", "r²SCAN+rVV10 relaxation in VASP, 6 runs (100 atoms): 812 to 1,642 s each on 16 vCPUs (AMD EPYC).", "r²SCAN response to a field in VASP, 4 runs (100 atoms): 1,868 to 2,967 s each on 16 vCPUs (AMD EPYC).", "r²SCAN+rVV10 force constants in VASP, 4 runs (100 atoms): 605 to 856 s each on 16 vCPUs (AMD EPYC, Intel Xeon).", "r²SCAN+rVV10 elastic constants in VASP, 6 runs (100 atoms): 756 to 1,399 s each on 16 vCPUs (AMD EPYC, Intel Xeon).", "HSE06 levels in VASP, 4 runs (100 atoms): 131 to 271 s each on 16 vCPUs (AMD EPYC, Intel Xeon).", "r²SCAN optical spectrum in VASP, 4 runs (100 atoms): 372 to 784 s each on 16 vCPUs (AMD EPYC, Intel Xeon)."]}